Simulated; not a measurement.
{"formula": "SbSe", "space_group": "Imm2", "property": "relaxed structure and formation energy", "method": {"name": "r²SCAN+rVV10", "program": "dft", "known_error": "On crystals of molecules or chains in our tests, it missed measured formation enthalpies by 0.07 eV per atom and volumes by 3% on average. Its competing phases and elements may have used any of our builds. Put on one zero, their energies agreed within 0.13 meV per atom in nine of ten, but about one magnetic run in fifty ended in another state."}, "notes": ["The values with spin–orbit coupling rest on a further run, with no atom moved. All the others leave it out.", "The hull is built from a list of measured and predicted phases of these elements, in the same method. Most of those were relaxed by a learned potential and then loosely by DFT, which in a few left the potential's cell as it was.", "The formation energy is relative to rhombohedral Sb and trigonal Se."], "caution": "Some of these results are doubtful; see the notes after them.", "values": {"formation_energy_eV_per_atom": -0.148, "energy_above_hull_meV_per_atom": 93, "cohesive_energy_eV_per_atom": 2.9, "band_gap_eV": 0.0, "states_at_fermi_level_per_eV_per_atom": 0.03, "unenhanced_sommerfeld_coefficient_mJ_per_K2_per_mol_of_atoms": 0.08, "density_g_per_cm3": 5.67, "volume_Å3_per_atom": 29.38, "magnetic_order": "none", "formation_energy_with_spin_orbit_eV_per_atom": -0.145, "band_gap_with_spin_orbit_eV": 0.0, "states_at_fermi_level_with_spin_orbit_per_eV_per_atom": 0.04, "dimensions_of_bonding": 1, "is_polar": true, "nearest_neighbours_Å": {"Sb–Se": 2.66}, "neighbours": {"Sb": "4 Se (2 at 2.66 and 2 at 3.17 Å) and 1 Sb at 2.95 Å [SbSe₄, all to one side, with angles of 77, 91, 95 and 158°; 1 more Se at 3.74 Å]", "Se": "4 Sb (2 at 2.66 and 2 at 3.17 Å, the nearest two 95° apart)"}, "lowest_mixture_of_other_formulas": [{"formula": "Sb2Se3", "space_group": "Pnma", "share_of_atoms": 0.833, "formation_energy_eV_per_atom": -0.289, "structure_is_from": "the Materials Project"}, {"formula": "Sb", "share_of_atoms": 0.167}], "energy_above_that_mixture_meV_per_atom": 93}, "structure": {"cell": {"a": 3.934, "b": 14.348, "c": 4.164}, "sites": [["Sb", "4d", 0, 0.103, 0], ["Se", "4d", 0, 0.3623, 0.0863]], "relaxed_in": "r²SCAN+rVV10", "before_relaxation": {"source": "a calculated one from the Alexandria database", "space_group": "Imm2", "cell": {"a": 3.968, "b": 14.968, "c": 4.162}, "sites": [["Sb", "4d", 0, 0.0997, 0], ["Se", "4d", 0, 0.3647, 0.0784]]}}, "notes_on_the_results": {"notes": ["DFT reaches this structure both by itself and after a learned potential has taken the relaxation's first steps. No distortion of lower symmetry was looked for, except any that an order of spins or orbitals brings, so the crystal may be unstable against one.", "The states at the Fermi level are averaged over about 0.1 eV. Its bands overlap so little that this average may be what gives it most of them, so they and the Sommerfeld coefficient are only rough.", "Through its 4 Se, Sb shares edges with 4 Sb, and corners with 4 Sb (Sb–Se–Sb 158°).", "The strongest bonds, judged by their lengths, form chains, and the shortest contact between those is Sb–Se at 3.17 Å.", "Another structure of this formula, one built by analogy with a form of BiSe, in space group P-3m1, whose strongest bonds, judged by their lengths, form layers, lies 71 meV per atom below the crystal. That structure has a formation energy of −0.219 eV per atom and 27.9 Å³ per atom, and is listed with 12 atoms in its primitive cell. On its own mesh of k-points, that structure's gap is 0.1 eV in r²SCAN+rVV10 (a full calculation, which looks between those k-points, may find it up to 1 eV narrower, or closed).", "No moments survive from a start with parallel spins.", "It has no gap, as the valence and conduction bands overlap, by at least 0.09 eV.", "With spin–orbit coupling it has no gap, as the valence and conduction bands overlap by at least 0.06 eV. Without it there is none, as they overlap by at least 0.09 eV. The two overlaps come from different k-points, so a change in them needn't all be the coupling's.", "Its bands, in r²SCAN+rVV10, touch or overlap only slightly, and that functional can close a real gap."]}, "run_times": {"relaxation_and_ground_state": ["The learned potential PET-MAD, first guess at the structure, which DFT may not use (4 atoms): 9 s on 4 vCPUs (Intel Xeon).", "r²SCAN+rVV10 single point, 4 runs (4 atoms): from 8 s (72 k-points, spin-polarised) to 11 s (288 k-points, spin-polarised, light settings) on 4 vCPUs (AMD EPYC), summing to 37 s.", "r²SCAN+rVV10 relaxation, 5 runs (4 atoms): from 14 s (147 k-points, 6 steps) to 30 s (288 k-points, 10 steps) on 4 vCPUs (AMD EPYC), summing to 1.7 min.", "r²SCAN+rVV10 relaxation (4 atoms, 1,944 k-points, 6 steps): 24 s on 16 vCPUs (AMD EPYC).", "r²SCAN+rVV10 single point with band energies, 2 runs (4 atoms, 392 k-points): 13 s (bands at 327 k-points) and 16 s (bands at 1,009 k-points) on 16 vCPUs (AMD EPYC).", "r²SCAN+rVV10 single point with band energies, 2 runs (4 atoms, 392 k-points): 10 s (bands at 15 k-points) and 15 s (bands at 41 k-points) on 4 vCPUs (AMD EPYC).", "r²SCAN+rVV10 single point with density of states (4 atoms, 1,620 k-points): 16 s on 16 vCPUs (AMD EPYC).", "r²SCAN+rVV10+SOC single point with density of states (4 atoms, 1,620 k-points): 35 s on 16 vCPUs (AMD EPYC).", "r²SCAN+rVV10+SOC single point with band energies (4 atoms, 1,620 k-points, bands at 9 k-points): 23 s on 16 vCPUs (AMD EPYC).", "Together these used 45 vCPU-minutes."]}}